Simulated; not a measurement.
{"material": "anatase TiO₂ with 2 Sc for Ti and 1 O vacancy in 8 formula units, in the lowest arrangement found, stress-free", "wanted": "its permittivity, soft modes and gap, as a capacitor's dielectric", "series": ["anatase TiO₂ with 2 M for Ti and 1 O vacancy in 8 formula units, in the lowest arrangement found, stress-free: M changes", "anatase TiO₂ with n times 2 Sc for Ti and 1 O vacancy, in the lowest arrangement found, stress-free: the share changes", "anatase TiO₂ with 2 Sc for Ti in 8 formula units, made neutral, in the lowest arrangement found, stress-free: what makes it neutral changes"], "method": "Plane-wave PAW DFT in VASP 6.6.1 (a patched build, r10), at 0 K and without spin, in a neutral periodic cell, Ti₆Sc₂O₁₅. It has a cutoff of 600 eV, mostly the GW potentials, a correction for Pulay stress, and 8 k-points, moved a quarter of a step off Γ. The learned potential PET-MAD relaxed all 13 distinct arrangements of the added and missing atoms. It then searched for distortions from 215 shaken starts, and PBEsol relaxed its lowest 2 minima and went on from the lowest. The arrangements had two searches, of which the second and longer favoured symmetric ones, and replaced the first only if PBEsol put it 3 meV per formula unit lower. Each functional relaxed the atoms and the lattice itself, and went on downhill wherever a vibration at Γ was unstable, alone or with a strain, whose stiffness was taken from the learned potential. So only distortions with this cell's period were tried. Force constants are by central differences: along all 66 directions in PBEsol, and along the soft and polar ones (34 in r²SCAN+rVV10 and 18 in the LDA) in the others, with PBEsol's between the rest. Optical permittivities and Born charges are by perturbation theory, which VASP doesn't have for meta-GGAs. So each permittivity that is labelled r²SCAN+rVV10 has that functional's structure and forces, but PBEsol's optical part and Born charges on that structure. For fields of 1 MV/cm, the atoms are relaxed at fixed strain under the field's forces on their zero-field Born charges, with the symmetry that the field leaves. Gaps are on a finer mesh through Γ. A hybrid's is for the r²SCAN+rVV10 structure, as PBEsol's gap there plus the hybrid's change from it on a coarse mesh. The dielectric-dependent hybrid is PBE0 with its share of exact exchange set to 1 over PBEsol's mean optical permittivity there.", "definitions": "Permittivities are relative and at fixed strain, for one domain with classical ions at 0 K, and have no part from moving walls, hopping defects or carriers. a, b and c are the conventional axes of the ideal anatase structure, as this cell deforms them. Where it shears them, values along a, b and c are along the three perpendicular directions that lie nearest to them. A mean is a third of the trace. A numerical range is for every force constant being 0.1 eV/Å² stiffer or softer, and a permittivity is given as over a value where a direction that carries a dipole is too flat to resolve. The permittivity between two fields is the change in electric displacement over the change in field, each applied to the relaxed cell. An axis's soft mode is the lowest transverse vibration that gives at least a tenth of the ions' permittivity along it, or else the one that gives most. Where several give about a tenth, a slight change in the forces can change which that is. A negative frequency is an imaginary one. A polar distortion is one that allows a polarisation which the ions on their ideal sites wouldn't, and may be only a dopant's off-centring. Shifts are from the nearest ideal sites, less the anions' mean shift. Their polarisation has no part from the electrons, and includes that of the atoms that move around a dopant or vacancy, which isn't ferroelectricity. Space groups hold within 0.012 Å, and coordinations are Hoppe's effective ones. A cell's framework is the bonds of the cations on Ti's sites, up to 1.3 times each one's mean length. The cell counts as its phase while it keeps most of the ideal framework's bonds, gains few others, and keeps roughly its shape, so it may be tilted, distorted, or rebuilt around a dopant.", "known_errors": ["Against measurements, where the first method is judged by marks that were set beforehand. In these checks alone, a cell with any polar distortion counts as having a 1/ε of 0, since none of the measured crystals is ferroelectric.", "1/ε of rutile, anatase, SnO₂ and GeO₂ at room temperature, in r²SCAN+rVV10, PBEsol and the LDA: 7 values are off by a mean 27%, 31% and 21%, or with signs −23%, −31% and −19% (mark 20%). That misses.", "1/ε of rutile, titanates and BaZrO₃ under 50 K, in r²SCAN+rVV10, PBEsol and the LDA: 6 values are off by a mean 32%, 49% and 31%, or with signs −27%, −49% and −2.7% (mark 20%). That misses.", "1/ε between undoped oxides or their axes, in r²SCAN+rVV10, PBEsol and the LDA: 20 changes are off by 23%, 24% and 26% of their mean size (mark 50%); the sign is right in 20, 20 and 20 of 20 (mark 80%). That passes. Scored again afterwards, with each polar cell's own permittivity: 20 changes are off by 24%, 26% and 26% of their mean size; the sign is right in 20, 19 and 20 of 20.", "1/ε with doping or alloying, in rutile, perovskites and MgO, where Al in rutile has only a sign, in r²SCAN+rVV10, PBEsol and the LDA: 7 changes are off by 132%, 122% and 136% of their mean size (mark 50%); the sign is right in 8, 5 and 7 of 10 (mark 80%). That misses. Scored again afterwards, with each polar cell's own permittivity: 7 changes are off by 62%, 72% and 63% of their mean size; the sign is right in 8, 6 and 7 of 10.", "SrTiO₃'s permittivity between ±1 MV/cm at room temperature, from a fit that is probably extrapolated, and which of two directions in rutile a field lowers more, in r²SCAN+rVV10, PBEsol and the LDA: 1 value is off by 39%, 54% and 17%, or with signs 39%, 54% and 17% (mark 30%); the sign is right in 1, 1 and 1 of 1 (mark 100%). That misses.", "Undoped oxides' soft modes at room temperature, in r²SCAN+rVV10, PBEsol and the LDA: 11 values are off by a mean 17%, 27% and 15%, or with signs −14%, −27% and −9% (mark 15%). That misses.", "Undoped oxides' lattice constants at room temperature, in r²SCAN+rVV10, PBEsol and the LDA: 12 values are off by a mean 0.2%, 0.3% and 1.2%, or with signs −0.2%, −0.3% and −1.2% (mark 0.5%). That passes.", "Undoped oxides' optical permittivity, which for the first method is PBEsol's on its structure, in r²SCAN+rVV10, PBEsol and the LDA: 7 values are off by a mean 15%, 16% and 15%, or with signs 15%, 16% and 15% (mark 10%). That misses.", "Undoped oxides' gaps, mostly optical ones, in HSE06, the dielectric-dependent hybrid, r²SCAN+rVV10, PBEsol and the LDA: 18 values are off by a mean 8%, 6%, 29%, 42% and 40%, or with signs −2.6%, 3.0%, −29%, −42% and −40% (mark 10%); 11 changes are off by 38%, 20%, 38%, 48% and 43% of their mean size (mark 50%); the sign is right in 10, 11, 10, 9 and 10 of 11 (mark 80%). That passes.", "A ferroelectric cell's permittivity is that of one frozen domain. So a dopant or strain that makes it more polar can lower it here, and yet raise it at room temperature, by bringing the Curie point nearer. No such permittivity has a check against measurements.", "A finer k-mesh moved a soft mode's force constant by up to 0.1 eV/Å² in rutile, anatase and SrTiO₃, which is about 3% of a permittivity of 100, and 30% of one of 1,000. Equivalent axes can differ by as much. Four cases were repeated whole on finer meshes, which moved their gaps by under 1%.", "In the first 63 repeats in Quantum ESPRESSO, with other potentials, PBEsol's 1/ε differed by a median 3%. Soft crystals differed more: KTaO₃'s permittivity was about 330 here and 2,500 there, and BaO's 109 and 75.", "A doped cell is one arrangement, and not an average over them. So the arrangement, and the cell's shape, can decide the sign of a change, and of a trend with the share.", "The learned potential slightly favours polar forms. Of the first 135 cells that were searched again from another seed, two ended lower, by 1 and 4 meV per formula unit. "], "doubts": ["Some of these results are doubtful; see the notes after them."], "static_permittivity_along_a_b_c": {"PBEsol": [16.8, 23.2, 21.9], "LDA": [16.0, 20.8, 21.2]}, "mean_static_permittivity": {"PBEsol": 20.6, "LDA": 19.4}, "principal_static_permittivities": {"PBEsol": [15.3, 19.1, 27.5], "LDA": [14.9, 18.4, 24.8]}, "optical_permittivity_along_a_b_c": {"PBEsol": [5.49, 5.29, 5.52], "LDA": [5.63, 5.44, 5.65]}, "along b (the most polarisable axis in PBEsol)": {"static_permittivity's_numerical_range": {"PBEsol": [22.9, 23.7], "LDA": [20.5, 21.0]}, "permittivity_between_fields_of_±1_MV_per_cm": {"PBEsol": 23.3, "LDA": 20.8}, "energy_stored_in_each_field_J_per_cm3": {"PBEsol": [1.0, 0.98], "LDA": [0.88, 0.87]}}, "the_cell's_lowest_and_highest_optical_vibration_per_cm": {"PBEsol": [74, 927]}, "gap_eV": {"PBEsol": 2.89, "LDA": 2.91, "HSE06": 4.56, "dielectric-dependent hybrid": 4.6}, "space_group": {"r²SCAN+rVV10": "P1, whose arrangement is itself polar", "PBEsol": "P1, whose arrangement is itself polar", "LDA": "P1, whose arrangement is itself polar"}, "a_b_c_A": {"PBEsol": [3.501, 3.698, 10.617], "LDA": [3.46, 3.621, 10.562]}, "angles_deg": {"PBEsol": [75.9, 86.7, 87.7], "LDA": [75.2, 86.1, 88.1]}, "volume_per_formula_unit_A3": {"PBEsol": 33.27, "LDA": 31.91}, "changes": {"from": "anatase TiO₂, stress-free", "1000 over the mean static permittivity": {"PBEsol": 29.1, "LDA": 29.3, "methods_agree_on_the_sign": "yes"}, "the permittivity between fields of ±1 MV/cm along the most polarisable axis": {"PBEsol": -39.3, "LDA": -32.3, "methods_agree_on_the_sign": "yes"}, "the gap, in eV": {"PBEsol": 0.75, "LDA": 0.8, "HSE06": 0.87, "dielectric-dependent hybrid": 1.1, "methods_agree_on_the_sign": "yes"}}, "notes_on_the_results": {"doubts": ["From some starts the learned potential relaxed the anatase cell into another structure, which it put about 76 meV per formula unit lower, so that cell is probably only metastable.", "The anatase cell may be better seen as another phase, since in r²SCAN+rVV10 1 of its Ti's octahedra has twisted into a trigonal prism.", "The anatase cell is partly rebuilt, since its framework has 2 bonds that the ideal phase lacks.", "The anatase cell is at the edge of what counts as that phase, since in r²SCAN+rVV10 and the LDA its bonds or its shape have changed by more than the search itself allowed."]}, "run_times": ["a search with the learned potential PET-MAD (23 atoms): 127 s on 16 vCPUs (AMD EPYC).", "a search with the learned potential PET-MAD (23 atoms): 235 s on 32 vCPUs (AMD EPYC).", "PBEsol relaxation in VASP, 3 runs (23 atoms): 136 to 304 s each on 16 vCPUs (AMD EPYC).", "PBEsol forces on displaced atoms in VASP, 5 runs (23 atoms): 979 to 1,885 s each on 16 vCPUs (AMD EPYC, Intel Xeon).", "r²SCAN+rVV10 relaxation in VASP, 2 runs (23 atoms): 1,185 to 1,209 s each on 16 vCPUs (AMD EPYC).", "PBEsol permittivity and Born charges by perturbation theory in VASP, 2 runs (23 atoms): 586 to 696 s each on 16 vCPUs (AMD EPYC).", "r²SCAN+rVV10 forces on displaced atoms in VASP, 11 runs (23 atoms): 549 to 1,557 s each on 16 vCPUs (AMD EPYC).", "LDA relaxation in VASP (23 atoms): 309 s on 16 vCPUs (Intel Xeon).", "LDA forces on displaced atoms in VASP, 5 runs (23 atoms): 110 to 684 s each on 16 vCPUs (AMD EPYC, Intel Xeon).", "r²SCAN+rVV10 relaxation under constant forces in VASP, 2 runs (23 atoms): 672 to 744 s each on 16 vCPUs (AMD EPYC, Intel Xeon).", "r²SCAN+rVV10 levels on a fine mesh in VASP (23 atoms): 341 s on 16 vCPUs (Intel Xeon).", "PBEsol relaxation under constant forces in VASP, 2 runs (23 atoms): 160 to 181 s each on 16 vCPUs (AMD EPYC, Intel Xeon).", "PBEsol levels on a fine mesh in VASP, 2 runs (23 atoms): 190 to 359 s each on 16 vCPUs (AMD EPYC).", "LDA permittivity and Born charges by perturbation theory in VASP (23 atoms): 613 s on 16 vCPUs (Intel Xeon).", "LDA relaxation under constant forces in VASP, 2 runs (23 atoms): 104 to 116 s each on 16 vCPUs (Intel Xeon).", "LDA levels on a fine mesh in VASP (23 atoms): 319 s on 16 vCPUs (AMD EPYC).", "HSE06 single point in VASP (23 atoms): 558 s on 32 vCPUs (AMD EPYC).", "dielectric-dependent hybrid single point in VASP (23 atoms): 599 s on 32 vCPUs (AMD EPYC).", "a relaxation with the learned potential PET-MAD (23 atoms): 37 s on 8 vCPUs (Intel Xeon)."]}